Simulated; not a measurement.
{"formula": "FeNi3", "space_group": "C2/m", "property": "surface energy and work function", "of": {"face": "(2 0 -1)", "terminations": ["Fe, with Ni at 0.79 Å beneath it as cut", "Ni, with Ni at 0.82 Å and Ni at 1.64 Å beneath it as cut"]}, "method": {"name": "r²SCAN on a slab", "program": "dft", "known_error": "In our r²SCAN tests on four faces of Fe and Ni, work functions were 0.25 to 1.0 eV too low, and Fe's mean surface energy matched measurement; other magnets' are untested."}, "notes": ["The slab was started in the crystal's magnetic order, and no other was tried at the face.", "The surface stress is rough: in our test on one face of a metal, it went from 0.8 to 1.9 N/m with the mesh and the thickness.", "The moments are sizes, for each element's outermost atoms, however deep those lie. Each is within a sphere whose radius is about 0.4 of its atom's shortest bond, so a change in that bond at the face changes the value by that alone.", "The cut breaks 37.0 Fe–Ni (2.49 to 2.50 Å) and 29.6 Ni–Ni (2.45 to 2.47 Å) bonds per nm², for the two new faces together.", "The slab's two sides differ, so its energy and stress are their means, and any pair of numbers is in the order of the terminations.", "The slab is bare and stoichiometric. A learned potential (PET-OMat) chose its cut and starting positions, from which r²SCAN relaxed it, with its middle held. A reconstruction may have been missed, and no other thickness was tried.", "The remaining notes are on the crystal's structure and ground state.", "r²SCAN puts the magnetic metals Cr, Fe and Co too low in energy beside many of their compounds, so one that has been made can seem unstable, most of all where that element is among its competing phases.", "r²SCAN can give a metal moments that are too large, or that the real one lacks, and can choose the wrong order."], "values": {"mean_surface_energy_J_per_m2": 2.49, "work_function_eV": [4.09, 4.57], "mean_tensile_surface_stress_averaged_over_directions_N_per_m": 1.9, "outer_atoms_move_out_from_slab_middle_A": [{"Fe": -0.12}, {"Ni": -0.17}], "moment_within_spheres_of_topmost_atoms_μB": [{"Fe": 3.16, "Ni": 0.84}, {"Fe": 3.03, "Ni": 0.95}], "their_moment_within_spheres_in_the_crystal_μB": [{"Fe": 3.04, "Ni": 0.79}, {"Fe": 3.04, "Ni": 0.79}]}, "structure": {"cell": {"a": 8.225, "b": 2.484, "c": 4.32, "beta": 99.79}, "sites": [["Fe", "2a", 0, 0, 0], ["Ni", "2d", 0, 0.5, 0.5], ["Ni", "4i", 0.2495, 0, 0.7445]], "relaxed_in": "r²SCAN", "starting_structure": "a calculated one from the Alexandria database", "slab": {"atoms": 16, "thickness_A": 12.9, "surface_cell": {"a": 2.48, "b": 5.57, "gamma": 77.1}}}, "ground_state": {"method": "r²SCAN", "program": "dft", "energy_above_hull_meV_per_atom": 83, "magnetic_order": "ferromagnetic"}, "notes_on_the_results": {"notes": ["Another cut of this face gives 2.5 J/m².", "The remaining notes are on the crystal's structure and ground state.", "The crystal lies 83 meV per atom above another structure of this formula, a measured one (COD 9013941) in space group Pm-3m."]}, "run_times": {"this_property": ["The learned potential PET-OMat, first guess at the structure, which DFT may not use (4 atoms): 7 s on 4 vCPUs (AMD EPYC).", "The learned potential PET-OMat, screening and relaxations of candidate slabs, 4 runs (at most 96 atoms): from 15 s (1 face) to 1.7 min (13 faces) on 16 vCPUs, summing to 2.8 min.", "r²SCAN relaxation in a fixed cell, 5 runs (spin-polarised, cell with vacuum, 4 steps): from 42 s (12 atoms, 135 k-points) to 2.4 min (32 atoms, 60 k-points) on 16 vCPUs (Intel Xeon), summing to 9.1 min.", "r²SCAN single point, 10 runs (spin-polarised): from 50 s (4 atoms, 4,576 k-points) to 2.6 min (16 atoms, 220 k-points, cell with vacuum) on 16 vCPUs (Intel Xeon), summing to 16 min.", "Together these used 7.3 vCPU-hours.", "These runs were for 5 cuts of its faces together."]}}